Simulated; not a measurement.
{"formula": "Mn2CoGa", "space_group": "Imm2", "property": "phonon-limited electrical resistivity", "method": {"name": "An attempt at harmonic phonons and their coupling to each spin's electrons by linear response in PBEsol, without spin–orbit coupling, and then at the Boltzmann equation with the spins held as they came out, whose result our own script scales to the converged plasma energies", "program": "dft"}, "notes": ["Magnons and disorder of the spins are left out. They add to the resistivity and mix the two spins' currents, the more so the nearer the ordering temperature is, which isn't calculated here.", "These numbers are for spins that are held in order, which can itself make directions differ. If the real crystal orders only below 300 K, or not at all, then at 300 K its current isn't polarised, and any disordered moments may scatter more than the phonons do.", "It's in PBEsol since the DFT code's linear response in r²SCAN doesn't take magnets.", "The remaining notes are on the crystal's structure and ground state.", "r²SCAN puts the magnetic metals Cr, Fe and Co too low in energy beside many of their compounds, so one that has been made can seem unstable, most of all where that element is among its competing phases.", "r²SCAN can give a metal moments that are too large, or that the real one lacks, and can choose the wrong order.", "r²SCAN's large moments on Mn made several metals' volumes over 5% too large in our tests."], "caution": "Some of these results are doubtful; see the notes after them.", "structure": {"cell": {"a": 3.13, "b": 4.135, "c": 8.097}, "sites": [["Mn", "2a", 0, 0, 0], ["Mn", "2b", 0, 0.5, 0.2464], ["Co", "2a", 0, 0, 0.5007], ["Ga", "2b", 0, 0.5, 0.759]], "relaxed_in": "r²SCAN", "starting_structure": "a calculated one from the Materials Project"}, "values": {"resistivity_300K_microohm_cm": null}, "ground_state": {"method": "r²SCAN", "program": "dft", "energy_above_hull_meV_per_atom": 40, "magnetic_order": "antiferromagnetic", "kind_of_order_is_decided_in_this_method": false}, "notes_on_the_results": {"notes": ["No value is given. PBEsol loses or turns 42% of its moments, so the response would be of another state than the ground state's. Either state may be the real one.", "PBEsol relaxes it to a rather different crystal. The run's numbers follow all the same. They may be far off.", "The DFT code relaxed the crystal again in PBEsol, starting from the ground state's magnetic order, where its volume is 12.2% smaller and its cell's proportions change by 27%. The moments within its atoms' spheres are 44% below the ground state's. Linear response gave its harmonic phonons and their coupling to each spin's electrons, on a mesh that stands for a supercell 11 Å wide.", "With the spins held as they came out, the Boltzmann equation gives a perfect crystal 143 μΩ cm from phonons at 300 K, as the inverse of its mean conductivity. It is 87.2 along a, 128 along b and 609 along c. The mean free path, weighted by the current, is 1.12 nm. That is so short that a real crystal's resistivity would begin to saturate.", "Carriers, in PBEsol: those of each spin have a plasma energy of 1.87 eV and 0.58 states per eV per atom, with λ = 0.88 and λ_tr = 0.89. λ_tr counts each collision by how much it turns the current.", "The two spins conduct alike along every direction, so the current isn't polarised.", "By Drude's formula, the resistivity is scaled from the plasma energies on the Fermi surface's mesh to the converged ones. On half as many points along each axis of that mesh, it differs by up to 1%. For any spin that carries much of the current, the full mesh's density of states is within 3% of the converged one. The phonons' own mesh wasn't refined. At q = (0, 0, 0.5), q = (0, 0.5, 0), q = (0, 0.5, 0.5), q = (0.5, 0, 0), q = (0.5, 0.5, 0) and q = (0.5, 0.5, 0.5) in the reciprocal axes of the cell that is given, where a distortion would double the magnetic cell, the phonons are merely interpolated, so an instability there could be missed.", "The remaining notes are on the crystal's structure and ground state.", "The crystal's relaxation began in space group F-43m with 4 atoms in the primitive cell, and didn't keep that symmetry.", "The crystal lies 40 meV per atom above another structure of this formula, one from our own calculations in space group Cmcm.", "The magnetic order is undecided, since the order that was lowest in rougher runs has no final run on this structure.", "The pattern of the opposed spins is in doubt, since the order that was lowest in rougher runs seems to lack a change of structure by which the ground state gained.", "Against the structure on which the magnetic orders were first compared, the lowest one's relaxation strains the crystal by up to 35.4% and shifts atoms by up to 0.05 Å."], "on_the_method": {"known_error": "It leaves out magnons and disorder of the spins, and in our tests it gave 0.24 to 0.79 times the measured resistivities of seven magnets that are ordered at 300 K, and Fe's current a polarisation of 21%, against 77% measured in a film (arXiv:2412.20531). Those runs had passed the checks that this one failed."}}, "run_times": {"this_property": ["PBEsol single point, 2 runs (8 atoms, spin-polarised): 13 s (80 k-points) and 31 s (900 k-points) on 4 vCPUs (AMD EPYC).", "PBEsol relaxation, 2 runs (8 atoms, spin-polarised): 12 s (432 k-points, 3 steps) and 20 s (378 k-points, 10 steps) on 16 vCPUs (AMD EPYC).", "PBEsol DFPT electron–phonon coupling with its ground state and Boltzmann resistivity (8 atoms, 486 k-points, 18-point q-mesh, 9,216-point fine k- and q-mesh, spin-polarised): 96 min on 60 vCPUs (Intel Xeon).", "Together these used 97 vCPU-hours."]}}